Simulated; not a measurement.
{"material": "Rh(111) on LaScO₃(010) (orthorhombic perovskite structure)", "family": "metal films on oxides and halides", "design": {"metal": "Rh(111)", "substrate": "LaScO3(010)"}, "interface": "Rh(111) on LaScO₃(010) (orthorhombic perovskite structure)", "metal_structure": "fcc", "model": "A clean film on a clean face, at 0 K. It is strained to a common cell with at least six of its atoms to a layer, and never to a smaller one or a multiple of that, even where the two lattices match, so it usually meets the face at many different sites. The work of adhesion is the work to part them, or twice the metal's surface energy if that is less. The contact angle follows from it by the Young–Dupré equation.", "method": "r²SCAN+rVV10 with PAW, in the DFT code. The learned potential PET-MAD searched for the face's reconstruction and the film's placing, and DFT relaxed the lowest that it found, with the ceramic's lower half held and the film's outer layers rigid. There is no dipole correction. The film was laid on two reconstructions. The first is from a search of the face's smallest cell, and the second is the lowest that fits this cell from further searches, of larger cells too. The work is counted from the more stable interface, which is the second, to the lower of the two bare slabs and of the two free films. The structures, the distances and the work before the sides relax are that interface's. The ceramic's surface energy is that of the lowest reconstruction that PET-MAD found in short searches of the face's smallest cell and of larger ones, by r²SCAN+rVV10, with its own PAW datasets and a smooth cutoff centred on 540 eV. It was relaxed on the slab's top, and the underside's share was taken off, so that the value is for a slab with it on both faces. A longer search might lower it. The metal's surface energy is for the film's own strain, by r²SCAN+rVV10, with its own PAW datasets and a smooth cutoff centred on 450 eV. The crystal was strained in the plane as the film is, and its planes' spacing was relaxed. A slab of eight such planes, with one cell in the plane and so no room to reconstruct, was relaxed along its normal, and counted from that crystal. Left free, its planes had moved sideways by under 0.5 Å. With no strain that method gives 2.67 J/m², against 2.67 at 450 eV in the DFT code. Each material's crystal and the ceramic's surface energy were calculated once beforehand, and aren't among this design's timed runs. The crystals are from the DFT code.", "check_against_measurements": {"summary": "The work of adhesion was compared with published wetting, mostly read at second hand (Harding 1970, Ogino 1973, Li 1992, Gladkikh 2015, and others). Nearly all is of liquid drops, whose works were divided by 0.78, the median ratio of the liquids' measured tensions to the calculated surface energies. On 46 pairs, changes were 0.73 J/m² off, against 0.84 for predicting none, but changes of substrate alone were no better than predicting none, and Fe, Co and Ni on silica came out about 1 J/m² too low. So the least change is supported only for a change of metal. A single contact angle, fitted to all pairs, does better, at 0.60. Pairs that reacted in the laboratory were left out, though some are allowed here, such as Ti on MgO. The angle was not scored, and the height and the barrier are unchecked. Three pairs that were found later, on Y₂O₃ and BaTiO₃, were missed by 0.4 to 0.6 J/m², and leave those figures nearly as they are. Only 16 of the listed crystals were compared, so the rest are unchecked, as are films of Sb, Bi and compounds.", "properties": {"work of adhesion": {"bar": "missed, with an error in a change of 0.73 J/m² where at most 0.45 was allowed, and 73% of signs right where 80% were needed", "least_change_taken_as_resolved": "0.8 J/m²"}}, "failed": {"a work of adhesion's change between two substrates": "an error in a change of 0.68 J/m², against a bar of 0.45 and 0.60 for predicting no change"}}, "warnings": ["This face is polar, so half of its outermost plane was moved to the slab's other side. A real one may be compensated otherwise."], "caution": "Some of these results are doubtful; see the notes after them.", "work_of_adhesion_J_per_m2": 1.22, "work_to_part_J_per_m2": 1.22, "work_to_part_before_sides_relax_J_per_m2": 1.66, "work_to_part_by_PET_MAD_J_per_m2": 0.82, "given_back_as_sides_relax_J_per_m2": {"film": 0.11, "ceramic": 0.33}, "contact_angle_degrees": 123, "metal_surface_energy_J_per_m2": 2.65, "ceramic_surface_energy_mean_of_both_faces_J_per_m2": 1.75, "first_layer_above_highest_ceramic_atom_angstrom": 1.67, "first_layer_to_nearest_ceramic_atom": {"Rh–Sc": {"least_angstrom": 2.51, "mean_angstrom": 3.44, "film_atoms": 15, "film_atoms_near_the_least": 3, "near_means_within_angstrom": 0.35}, "Rh–O": {"least_angstrom": 2.07, "mean_angstrom": 2.93, "film_atoms": 15, "film_atoms_near_the_least": 4, "near_means_within_angstrom": 0.35}, "Rh–La": {"least_angstrom": 3.98, "mean_angstrom": 4.39, "film_atoms": 15, "film_atoms_near_the_least": 8, "near_means_within_angstrom": 0.35}}, "in_the_top_angstrom_of_a_cell_of_the_bare_face": "6 O and 3 Sc, over the 3 cells that the film spans, for the reconstruction under the film", "area_angstrom2": 98.2, "film_principal_strains": [0.0485, 0.0043], "angle_as_laid_between_film_shortest_in_plane_bond_and_face_shortest_repeat_degrees": 16.2, "k_mesh": [3, 2, 1], "electron_barrier_with_HSE06_edges_eV": 3.25, "ceramic_HSE06_gap_on_its_mesh_eV": 5.86, "barrier_range_over_the_middle_atoms_eV": 0.39, "barrier_definition": "The bulk's HSE06 conduction edge, lined up on the electrostatic potential at the slab's middle atoms, less the slab's r²SCAN+rVV10 Fermi level. The range is the span of those atoms' line-ups. That span is between single sites of a thin, relaxed slab, and isn't the mean's error. In 173 test designs the innermost atoms alone moved the mean by at most about 0.25 eV.", "crystals": ["LaScO₃ is indexed in Pnma, with a = 5.776 Å, b = 8.071 Å, c = 5.665 Å, as DFT relaxed it. It started from the Crystallography Open Database's entry 1532823, which PET-MAD relaxed first."], "structure_relaxed_by_PET_MAD": {"cell_angstrom": [[5.665, 5.776, 0.0], [-11.329, 5.776, 0.0], [0.0, 0.0, 35.641]], "elements": ["Sc", "Sc", "Sc", "O", "O", "O", "O", "O", "O", "La", "La", "La", "La", "La", "La", "O", "O", "O", "O", "O", "O", "O", "O", "O", "O", "O", "O", "Sc", "Sc", "Sc", "Sc", "Sc", "Sc", "O", "O", "O", "O", "O", "O", "La", "La", "La", "La", "La", "La", "O", "O", "O", "O", "O", "O", "O", "O", "O", "O", "O", "O", "Sc", "Sc", "Sc", "Sc", "Sc", "Sc", "O", "O", "O", "O", "O", "O", "La", "La", "La", "La", "La", "La", "O", "O", "O", "O", "O", "O", "O", "O", "O", "O", "O", "O", "Sc", "Sc", "Sc", "Sc", "Sc", "Sc", "O", "O", "O", "O", "O", "O", "La", "La", "La", "La", "La", "La", "O", "O", "O", "O", "O", "O", "O", "O", "O", "O", "O", "O", "Sc", "Sc", "Sc", "Rh", "Rh", "Rh", "Rh", "Rh", "Rh", "Rh", "Rh", "Rh", "Rh", "Rh", "Rh", "Rh", "Rh", "Rh", "Rh", "Rh", "Rh", "Rh", "Rh", "Rh", "Rh", "Rh", "Rh", "Rh", "Rh", "Rh", "Rh", "Rh", "Rh", "Rh", "Rh", "Rh", "Rh", "Rh", "Rh", "Rh", "Rh", "Rh", "Rh", "Rh", "Rh", "Rh", "Rh", "Rh", "Rh", "Rh", "Rh", "Rh", "Rh", "Rh", "Rh", "Rh", "Rh", "Rh", "Rh", "Rh", "Rh", "Rh", "Rh"], "positions_angstrom": [[-2.924, 8.755, 5.5], [2.74, 2.979, 5.5], [-2.924, 2.979, 5.5], [-4.271, 7.543, 5.837], [1.393, 1.767, 5.837], [1.393, 7.543, 5.837], [-3.883, 10.283, 5.894], [1.782, 4.508, 5.894], [-3.883, 4.508, 5.894], [-2.969, 6.034, 7.429], [-8.633, 6.034, 7.429], [2.696, 6.034, 7.429], [-5.485, 9.017, 7.424], [0.179, 3.242, 7.424], [-5.485, 3.242, 7.424], [-2.118, 8.45, 7.278], [-7.783, 8.45, 7.278], [-2.118, 2.675, 7.278], [-6.37, 5.476, 7.501], [4.959, 5.476, 7.501], [-0.705, 5.476, 7.501], [-4.006, 10.343, 9.017], [1.659, 4.567, 9.017], [-4.006, 4.567, 9.017], [-4.473, 7.485, 8.992], [1.191, 1.709, 8.992], [1.191, 7.485, 8.992], [-2.798, 8.665, 9.463], [-8.462, 8.665, 9.463], [-2.798, 2.889, 9.463], [-5.719, 5.791, 9.402], [5.61, 5.791, 9.402], [-0.055, 5.791, 9.402], [-1.674, 6.984, 9.883], [-7.339, 6.984, 9.883], [-1.674, 1.208, 9.883], [-6.839, 4.072, 9.923], [-6.839, 9.847, 9.923], [-1.174, 4.072, 9.923], [-8.449, 5.53, 11.47], [2.88, 5.53, 11.47], [-2.785, 5.53, 11.47], [-0.055, 8.411, 11.471], [-5.719, 8.411, 11.471], [-0.055, 2.636, 11.471], [-3.376, 8.834, 11.447], [2.289, 3.058, 11.447], [-3.376, 3.058, 11.447], [-5.114, 5.961, 11.461], [-10.779, 5.961, 11.461], [0.55, 5.961, 11.461], [-6.822, 4.068, 13.063], [-6.822, 9.844, 13.063], [-1.158, 4.068, 13.063], [-1.675, 6.956, 13.063], [-7.339, 6.956, 13.063], [-1.675, 1.18, 13.063], [-5.665, 5.776, 13.481], [0.0, 0.0, 13.481], [0.0, 5.776, 13.481], [-2.832, 8.664, 13.481], [2.832, 2.888, 13.481], [-2.832, 2.888, 13.481], [-4.504, 7.476, 13.917], [1.163, 1.7, 13.91], [1.144, 7.493, 13.899], [-3.986, 10.368, 13.885], [1.683, 4.593, 13.891], [-3.986, 4.597, 13.904], [-2.913, 6.037, 15.529], [-8.558, 6.036, 15.496], [2.785, 6.01, 15.514], [-5.581, 8.917, 15.508], [0.037, 3.146, 15.492], [-5.602, 3.141, 15.501], [-2.271, 8.476, 15.513], [-7.907, 8.462, 15.505], [-2.33, 2.663, 15.51], [-6.234, 5.555, 15.522], [5.098, 5.567, 15.51], [-0.556, 5.603, 15.485], [-4.005, 10.374, 17.001], [1.679, 4.572, 17.04], [-4.01, 4.611, 17.115], [-4.504, 7.463, 17.1], [1.115, 1.745, 17.088], [1.074, 7.527, 17.205], [-2.873, 8.701, 17.546], [-8.459, 8.64, 17.543], [-2.853, 2.888, 17.544], [-5.705, 5.787, 17.575], [0.007, 0.002, 17.53], [-0.001, 5.748, 17.489], [-1.686, 6.956, 17.957], [-7.405, 6.913, 17.991], [-1.739, 1.119, 17.95], [-6.848, 4.073, 18.086], [-6.767, 9.828, 18.042], [-1.133, 4.013, 17.778], [-8.379, 5.442, 19.701], [2.948, 5.383, 19.638], [-2.896, 5.679, 19.554], [-0.059, 8.304, 19.521], [-5.703, 8.392, 19.689], [0.06, 2.784, 19.381], [-3.514, 8.994, 19.499], [2.321, 3.117, 19.516], [-3.465, 3.219, 19.557], [-5.22, 6.071, 19.604], [-10.606, 6.017, 19.506], [-1.486, 7.06, 20.894], [1.38, 7.201, 21.529], [-6.552, 9.884, 21.341], [0.618, 5.678, 19.484], [-1.313, 4.183, 20.851], [-9.18, 5.67, 21.95], [-1.356, 1.302, 20.905], [-2.667, 2.699, 21.374], [-11.218, 5.79, 21.432], [-0.158, 5.763, 21.424], [-7.301, 12.39, 23.712], [-5.439, 14.336, 23.701], [-8.073, 15.124, 23.81], [-10.721, 15.842, 23.655], [-13.379, 16.557, 23.596], [-4.561, 11.622, 23.79], [-3.556, 16.224, 23.692], [-6.198, 16.916, 23.892], [-8.831, 17.717, 23.694], [-11.463, 18.516, 23.674], [-2.785, 13.574, 23.681], [-9.964, 13.127, 23.598], [-12.62, 13.893, 23.649], [-9.576, 20.386, 23.693], [-0.928, 15.444, 23.503], [-6.18, 11.207, 25.786], [-4.332, 13.179, 25.842], [-6.963, 13.902, 25.848], [-9.638, 14.668, 25.813], [-12.3, 15.483, 25.728], [-14.889, 16.172, 25.864], [-2.395, 15.07, 25.774], [-5.027, 15.809, 25.877], [-7.774, 16.659, 25.906], [-10.384, 17.384, 25.808], [-13.016, 18.14, 25.802], [-8.863, 12.001, 25.811], [-5.833, 18.577, 25.834], [-8.49, 19.301, 25.816], [-11.16, 20.098, 25.769], [-5.109, 10.073, 27.954], [-3.221, 11.998, 27.954], [-5.864, 12.768, 27.954], [-8.508, 13.538, 27.954], [-11.151, 14.308, 27.954], [-13.795, 15.078, 27.954], [-1.333, 13.923, 27.954], [-3.976, 14.694, 27.954], [-6.62, 15.464, 27.954], [-9.263, 16.234, 27.954], [-11.906, 17.004, 27.954], [-2.088, 16.619, 27.954], [-4.731, 17.389, 27.954], [-7.375, 18.159, 27.954], [-10.018, 18.929, 27.954], [-7.375, 12.383, 30.142], [-5.487, 14.308, 30.142], [-8.13, 15.079, 30.142], [-10.774, 15.849, 30.142], [-13.417, 16.619, 30.142], [-4.731, 11.613, 30.142], [-3.598, 16.234, 30.142], [-6.242, 17.004, 30.142], [-8.885, 17.774, 30.142], [-11.529, 18.544, 30.142], [-2.843, 13.538, 30.142], [-10.018, 13.153, 30.142], [-12.662, 13.923, 30.142], [-9.641, 20.469, 30.142], [-0.955, 15.464, 30.142]]}, "structure_relaxed_by_DFT": {"cell_angstrom": [[5.665, 5.776, 0.0], [-11.329, 5.776, 0.0], [0.0, 0.0, 35.641]], "elements": ["Sc", "Sc", "Sc", "O", "O", "O", "O", "O", "O", "La", "La", "La", "La", "La", "La", "O", "O", "O", "O", "O", "O", "O", "O", "O", "O", "O", "O", "Sc", "Sc", "Sc", "Sc", "Sc", "Sc", "O", "O", "O", "O", "O", "O", "La", "La", "La", "La", "La", "La", "O", "O", "O", "O", "O", "O", "O", "O", "O", "O", "O", "O", "Sc", "Sc", "Sc", "Sc", "Sc", "Sc", "O", "O", "O", "O", "O", "O", "La", "La", "La", "La", "La", "La", "O", "O", "O", "O", "O", "O", "O", "O", "O", "O", "O", "O", "Sc", "Sc", "Sc", "Sc", "Sc", "Sc", "O", "O", "O", "O", "O", "O", "La", "La", "La", "La", "La", "La", "O", "O", "O", "O", "O", "O", "O", "O", "O", "O", "O", "O", "Sc", "Sc", "Sc", "Rh", "Rh", "Rh", "Rh", "Rh", "Rh", "Rh", "Rh", "Rh", "Rh", "Rh", "Rh", "Rh", "Rh", "Rh", "Rh", "Rh", "Rh", "Rh", "Rh", "Rh", "Rh", "Rh", "Rh", "Rh", "Rh", "Rh", "Rh", "Rh", "Rh", "Rh", "Rh", "Rh", "Rh", "Rh", "Rh", "Rh", "Rh", "Rh", "Rh", "Rh", "Rh", "Rh", "Rh", "Rh", "Rh", "Rh", "Rh", "Rh", "Rh", "Rh", "Rh", "Rh", "Rh", "Rh", "Rh", "Rh", "Rh", "Rh", "Rh"], "positions_angstrom": [[-2.924, 8.755, 5.5], [2.74, 2.979, 5.5], [-2.924, 2.979, 5.5], [-4.271, 7.543, 5.837], [1.393, 1.767, 5.837], [1.393, 7.543, 5.837], [-3.883, 10.283, 5.894], [1.782, 4.508, 5.894], [-3.883, 4.508, 5.894], [-2.969, 6.034, 7.429], [-8.633, 6.034, 7.429], [2.696, 6.034, 7.429], [-5.485, 9.017, 7.424], [0.179, 3.242, 7.424], [-5.485, 3.242, 7.424], [-2.118, 8.45, 7.278], [-7.783, 8.45, 7.278], [-2.118, 2.675, 7.278], [-6.37, 5.476, 7.501], [4.959, 5.476, 7.501], [-0.705, 5.476, 7.501], [-4.006, 10.343, 9.017], [1.659, 4.567, 9.017], [-4.006, 4.567, 9.017], [-4.473, 7.485, 8.992], [1.191, 1.709, 8.992], [1.191, 7.485, 8.992], [-2.798, 8.665, 9.463], [-8.462, 8.665, 9.463], [-2.798, 2.889, 9.463], [-5.719, 5.791, 9.402], [5.61, 5.791, 9.402], [-0.055, 5.791, 9.402], [-1.674, 6.984, 9.883], [-7.339, 6.984, 9.883], [-1.674, 1.208, 9.883], [-6.839, 4.072, 9.923], [-6.839, 9.847, 9.923], [-1.174, 4.072, 9.923], [-8.449, 5.53, 11.47], [2.88, 5.53, 11.47], [-2.785, 5.53, 11.47], [-0.055, 8.411, 11.471], [-5.719, 8.411, 11.471], [-0.055, 2.636, 11.471], [-3.376, 8.834, 11.447], [2.289, 3.058, 11.447], [-3.376, 3.058, 11.447], [-5.114, 5.961, 11.461], [-10.779, 5.961, 11.461], [0.55, 5.961, 11.461], [-6.822, 4.068, 13.063], [-6.822, 9.844, 13.063], [-1.158, 4.068, 13.063], [-1.675, 6.956, 13.063], [-7.339, 6.956, 13.063], [-1.675, 1.18, 13.063], [-5.665, 5.776, 13.481], [0.0, 0.0, 13.481], [0.0, 5.776, 13.481], [-2.832, 8.664, 13.481], [2.832, 2.888, 13.481], [-2.832, 2.888, 13.481], [-4.496, 7.473, 13.926], [1.17, 1.697, 13.914], [1.156, 7.484, 13.909], [-4.001, 10.36, 13.897], [1.672, 4.588, 13.894], [-3.992, 4.59, 13.912], [-2.902, 6.031, 15.514], [-8.554, 6.038, 15.487], [2.771, 6.006, 15.494], [-5.585, 8.926, 15.496], [0.032, 3.138, 15.48], [-5.602, 3.137, 15.494], [-2.281, 8.49, 15.513], [-7.916, 8.488, 15.504], [-2.338, 2.675, 15.521], [-6.219, 5.578, 15.518], [5.099, 5.607, 15.52], [-0.55, 5.618, 15.49], [-4.007, 10.382, 17.026], [1.678, 4.572, 17.054], [-4.002, 4.62, 17.132], [-4.52, 7.484, 17.152], [1.113, 1.75, 17.105], [1.082, 7.514, 17.211], [-2.869, 8.701, 17.528], [-8.469, 8.646, 17.526], [-2.852, 2.882, 17.544], [-5.696, 5.784, 17.545], [0.007, 0.01, 17.525], [-0.002, 5.735, 17.488], [-1.69, 6.944, 17.951], [-7.418, 6.898, 17.936], [-1.716, 1.139, 18.024], [-6.84, 4.066, 18.024], [-6.78, 9.834, 18.019], [-1.148, 4.014, 17.789], [-8.33, 5.457, 19.628], [2.954, 5.365, 19.636], [-2.925, 5.664, 19.537], [-0.093, 8.303, 19.484], [-5.664, 8.388, 19.617], [0.06, 2.77, 19.384], [-3.465, 9.009, 19.496], [2.323, 3.097, 19.515], [-3.503, 3.207, 19.547], [-5.271, 6.045, 19.598], [-10.6, 6.013, 19.514], [-1.492, 7.064, 20.913], [1.378, 7.168, 21.511], [-6.517, 9.842, 21.309], [0.615, 5.648, 19.48], [-1.344, 4.164, 20.829], [-9.087, 5.727, 21.968], [-1.368, 1.24, 21.078], [-2.701, 2.697, 21.341], [-11.177, 5.74, 21.41], [-0.165, 5.74, 21.383], [-7.31, 12.426, 23.597], [-5.421, 14.347, 23.67], [-8.06, 15.131, 23.751], [-10.719, 15.866, 23.619], [-13.357, 16.551, 23.531], [-4.53, 11.618, 23.743], [-3.535, 16.212, 23.654], [-6.185, 16.927, 23.84], [-8.821, 17.736, 23.664], [-11.438, 18.511, 23.63], [-2.79, 13.589, 23.629], [-9.966, 13.125, 23.569], [-12.614, 13.894, 23.58], [-9.572, 20.395, 23.652], [-0.902, 15.43, 23.473], [-6.181, 11.216, 25.732], [-4.312, 13.163, 25.804], [-6.944, 13.896, 25.799], [-9.62, 14.673, 25.765], [-12.276, 15.462, 25.7], [-14.87, 16.18, 25.819], [-2.384, 15.065, 25.743], [-5.013, 15.812, 25.839], [-7.756, 16.656, 25.865], [-10.367, 17.38, 25.781], [-13.005, 18.138, 25.763], [-8.835, 12.01, 25.749], [-5.818, 18.578, 25.789], [-8.471, 19.305, 25.782], [-11.137, 20.093, 25.725], [-5.092, 10.072, 27.892], [-3.204, 11.998, 27.892], [-5.847, 12.768, 27.892], [-8.491, 13.538, 27.892], [-11.134, 14.308, 27.892], [-13.778, 15.078, 27.892], [-1.316, 13.923, 27.892], [-3.959, 14.693, 27.892], [-6.602, 15.463, 27.892], [-9.246, 16.233, 27.892], [-11.889, 17.003, 27.892], [-2.071, 16.618, 27.892], [-4.714, 17.388, 27.892], [-7.358, 18.158, 27.892], [-10.001, 18.929, 27.892], [-7.358, 12.383, 30.079], [-5.47, 14.308, 30.079], [-8.113, 15.078, 30.079], [-10.756, 15.848, 30.079], [-13.4, 16.618, 30.079], [-4.714, 11.613, 30.079], [-3.581, 16.233, 30.079], [-6.225, 17.003, 30.079], [-8.868, 17.774, 30.079], [-11.512, 18.544, 30.079], [-2.826, 13.538, 30.079], [-10.001, 13.153, 30.079], [-12.645, 13.923, 30.079], [-9.624, 20.469, 30.079], [-0.938, 15.463, 30.079]]}, "notes_on_the_results": {"warnings": ["The ceramic's top, from which the height is taken, is at its highest O, and 0.21 Å above the bare face's. Of the atoms in its outer 1 Å, 2 of 6 O have risen by 0.28 to 0.33 Å and 2 of 6 O have sunk by 0.24 to 0.52 Å. The rest have kept their heights within 0.1 Å.", "The lowest reconstruction that was found lies 0.06 J/m² below the bare slab to which the work to part is counted, but doesn't fit this cell. So the work may be up to that much too high. The searches were short, so there may be lower ones.", "To fit the cell, the film's area is enlarged by over 5%. The metal's surface energy is that strained film's. The comparison with measurements used unstrained ones, so it doesn't test this one.", "The work to part, the contact angle and any cap on the work of adhesion are the strained film's too. A thick film or a drop would shed the strain, and its values would need a less strained cell."]}, "run_times": ["search of a film's placings with PET-MAD (180 atoms): 321 s on 16 vCPUs (AMD EPYC).", "r²SCAN+rVV10 relaxation of a slab, 5 runs (60 to 180 atoms): 54 to 951 s each on 16 vCPUs (AMD EPYC, Intel Xeon).", "r²SCAN+rVV10 single point of a bare slab, 2 runs (120 atoms): 79 to 112 s each on 16 vCPUs (Intel Xeon).", "r²SCAN+rVV10 single point of a bare film in the DFT code, 2 runs (60 atoms): 66 to 158 s each on 16 vCPUs (Intel Xeon).", "r²SCAN+rVV10 single point of a joined cell (180 atoms): 400 s on 16 vCPUs (Intel Xeon).", "r²SCAN+rVV10 single point of a crystal (20 atoms): 7 s on 16 vCPUs (AMD EPYC).", "HSE06 single point of a crystal (20 atoms): 34 s on 16 vCPUs (Intel Xeon).", "search of a film's placings with PET-MAD (180 atoms): 299 s on 16 vCPUs (AMD EPYC).", "r²SCAN+rVV10 relaxation of a joined cell (180 atoms): 1,317 s on 32 vCPUs (Intel Xeon).", "r²SCAN+rVV10 relaxation of a bare slab, 2 runs (120 atoms): 194 to 636 s each on 16 vCPUs (Intel Xeon).", "r²SCAN+rVV10 relaxation of a bare film in the DFT code, 2 runs (60 atoms): 184 to 601 s each on 16 vCPUs (Intel Xeon).", "r²SCAN+rVV10 single point of a joined cell (180 atoms): 81 s on 32 vCPUs (AMD EPYC).", "r²SCAN+rVV10 relaxation of a metal's crystal and slab, 4 runs (8 atoms): 36 to 132 s each on 16 vCPUs (AMD EPYC, Intel Xeon)."]}